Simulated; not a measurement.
{"formula": "BaAuSn3", "space_group": "I4mm", "property": "surface energy and work function", "of": {"face": "(1 0 1)", "terminations": ["Sn, with Au at 0.49 Å beneath it as cut", "Ba, with Sn at 1.16 Å and Sn at 1.85 Å beneath it as cut"]}, "method": {"name": "r²SCAN on a slab", "program": "dft", "known_error": "In our r²SCAN tests, work functions were 0.2 eV too low on average and up to 0.7 (37 faces of 16 crystals), and five elements' mean surface energies within 21% of measurement; compounds' are untested."}, "notes": ["The surface stress is rough: in our test on one face of a metal, it went from 0.8 to 1.9 N/m with the mesh and the thickness.", "The cut breaks 19.3 Ba–Sn (3.74 to 3.79 Å), 9.7 Ba–Au (3.93 to 3.96 Å), 3.2 Au–Sn (2.80 Å) and 3.2 Sn–Sn (3.03 Å) bonds per nm², for the two new faces together.", "The slab's two sides differ, so its energy and stress are their means, and any pair of numbers is in the order of the terminations.", "The slab is bare and stoichiometric. A learned potential (PET-OMat) chose its cut and starting positions, from which r²SCAN relaxed it, with its middle held. A reconstruction may have been missed, and no other thickness was tried.", "The values leave out spin–orbit coupling."], "structure": {"cell": {"a": 5.058, "c": 11.175}, "sites": [["Ba", "2a", 0, 0, 0], ["Au", "2a", 0, 0, 0.3547], ["Sn", "2a", 0, 0, 0.5992], ["Sn", "4b", 0, 0.5, 0.2479]], "relaxed_in": "r²SCAN", "starting_structure": "a measured one from the Crystallography Open Database", "slab": {"atoms": 15, "thickness_A": 13.8, "surface_cell": {"a": 5.06, "b": 6.63, "gamma": 112.4}}}, "values": {"mean_surface_energy_J_per_m2": 0.63, "work_function_eV": [4.35, 2.18], "mean_tensile_surface_stress_averaged_over_directions_N_per_m": 0.3, "outer_atoms_move_out_from_slab_middle_A": [{"Sn": -0.15}, {"Ba": -0.43}]}, "ground_state": {"method": "r²SCAN", "program": "dft", "energy_above_hull_meV_per_atom": 0, "magnetic_order": "none"}, "notes_on_the_results": {"notes": ["Another cut of this face gives 0.6 J/m², as the mean of its two sides."]}, "run_times": {"this_property": ["The learned potential PET-OMat, first guess at the structure, which DFT may not use (5 atoms): 8 s on 4 vCPUs (AMD EPYC).", "The learned potential PET-OMat, screening and relaxations of candidate slabs, 3 runs (at most 112 atoms): from 27 s (1 face) to 1.7 min (12 faces) on 16 vCPUs (Intel Xeon), summing to 2.6 min.", "r²SCAN relaxation in a fixed cell, 5 runs (cell with vacuum): from 20 s (15 atoms, 64 k-points, 5 steps) to 1.9 min (25 atoms, 36 k-points, 6 steps) on 16 vCPUs (AMD EPYC), summing to 5.6 min.", "r²SCAN single point, 7 runs: from 14 s (15 atoms, 121 k-points, cell with vacuum) to 97 s (30 atoms, 54 k-points, cell with vacuum) on 16 vCPUs (AMD EPYC), summing to 6.8 min.", "r²SCAN single point, 3 runs (5 atoms): from 78 s (1,452 k-points) to 2.4 min (1,584 k-points) on 4 vCPUs (AMD EPYC), summing to 5.2 min.", "Together these used 4.4 vCPU-hours.", "These runs were for 5 cuts of its faces together."]}}